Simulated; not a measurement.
{"formula": "Rb2VSe3", "space_group": "C2/m", "property": "band gap", "method": {"name": "HSE06, without phonons or spin–orbit coupling", "program": "dft", "known_error": "In our tests on 44 magnetic insulators of 3d metals, HSE06 missed the measured gap, mostly an edge of absorption, by 0.7 eV on average, and was usually too wide."}, "notes": ["Whether the gap is direct is judged in the zone of the magnetic cell, which is twice as large as the crystal's primitive cell and folds its bands.", "HSE06 can open a false gap in a magnetic chalcogenide, pnictide or intermetallic compound of V, Cr, Fe, Co or Ni that is really a metal, or make a real gap far too wide: in one of our tests three times the measured one.", "The remaining notes are on the crystal's structure and ground state.", "r²SCAN+rVV10 can choose the wrong magnetic order, or give one to a crystal that really has none."], "structure": {"cell": {"a": 13.583, "b": 7.178, "c": 9.855, "beta": 124.56}, "sites": [["Rb", "4i", 0.0867, 0, 0.362], ["Rb", "4i", 0.2961, 0, 0.1809], ["V", "4i", 0.392, 0, 0.8319], ["Se", "4g", 0, 0.2411, 0], ["Se", "4i", 0.204, 0, 0.774], ["Se", "4i", 0.3943, 0, 0.6031]], "relaxed_in": "r²SCAN+rVV10", "starting_structure": "a calculated one from the Open Quantum Materials Database"}, "values": {"band_gap_eV": 2.24, "gap_type": "indirect, but nearly direct", "least_direct_gap_eV": 2.26, "sizes_of_the_largest_moments_within_atomic_spheres_μB": {"V": 0.78}}, "ground_state": {"method": "r²SCAN+rVV10", "program": "dft", "energy_above_hull_meV_per_atom": 12, "band_gap_eV": 0.82, "magnetic_order": "antiferromagnetic"}, "notes_on_the_results": {"notes": ["The remaining notes are on the crystal's structure and ground state.", "The crystal's relaxation began in space group P-1 with 12 atoms in the primitive cell, and ended within 0.03 Å of the higher symmetry of space group C2/m."]}, "run_times": {"this_property": ["HSE06 single point with band energies (24 atoms, 12 k-points, bands at 7 k-points, spin-polarised): 1.9 min on 32 vCPUs (Intel Xeon)."]}}